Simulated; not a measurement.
{"formula": "La2PdAu3Ge4", "space_group": "P-4m2", "property": "electric field gradients and quadrupole couplings", "method": {"name": "r²SCAN", "program": "our DFT code", "known_error": "These runs use's own PAW data, which differ from the ground state's."}, "notes": ["The gradients are for atoms at rest. Vzz is the tensor's principal value of largest size. A coupling is the size of eQVzz/h, for the isotope's tabulated quadrupole moment Q (Stone, IAEA, INDC(NDS)-0833, 2021). A site's number counts its element's sites in the structure's order.", "Spin–orbit coupling is left out, which can move the gradients at and beside Au. In our tests it moved some heavy elements' by next to nothing, and Bi's in Bi₂Se₃ by over half."], "caution": "Some of these results are doubtful; see the notes after them.", "values": {"sites": {"La": {"Vzz_1e21_V_per_m2": 3.42, "asymmetry": 0.32, "isotope": "139La", "quadrupole_coupling_size_MHz": 17.0, "highest_NQR_line_MHz": 3.61}, "Pd": {"Vzz_1e21_V_per_m2": -1.9, "asymmetry": 0.0, "isotope": "105Pd", "quadrupole_coupling_size_MHz": 30.3, "highest_NQR_line_MHz": 9.08}, "Au1": {"Vzz_1e21_V_per_m2": -7.96, "asymmetry": 0.0, "Vzz_axis": "along c", "isotope": "197Au", "quadrupole_coupling_size_MHz": 105, "highest_NQR_line_MHz": 52.6}, "Au2": {"Vzz_1e21_V_per_m2": -3.96, "asymmetry": 0.1, "Vzz_axis": "along c (towards a neighbouring Ge)", "isotope": "197Au", "quadrupole_coupling_size_MHz": 52.3, "highest_NQR_line_MHz": 26.2}, "Ge1": {"Vzz_1e21_V_per_m2": -8.06, "asymmetry": 0.0, "isotope": "73Ge", "quadrupole_coupling_size_MHz": 38.2, "highest_NQR_line_MHz": 6.37}, "Ge2": {"Vzz_1e21_V_per_m2": -7.9, "asymmetry": 0.0, "isotope": "73Ge", "quadrupole_coupling_size_MHz": 37.5, "highest_NQR_line_MHz": 6.24}, "Ge3": {"Vzz_1e21_V_per_m2": -3.15, "asymmetry": 0.68, "isotope": "73Ge", "quadrupole_coupling_size_MHz": 14.9, "highest_NQR_line_MHz": 2.39}}}, "structure": {"cell": {"a": 4.445, "c": 10.468}, "sites": [["La", "2g", 0, 0.5, 0.2443], ["Pd", "1a", 0, 0, 0], ["Au", "1b", 0.5, 0.5, 0], ["Au", "2g", 0, 0.5, 0.6312], ["Ge", "1c", 0.5, 0.5, 0.5], ["Ge", "1d", 0, 0, 0.5], ["Ge", "2g", 0, 0.5, 0.8728]], "relaxed_in": "r²SCAN", "starting_structure": "a calculated one from the Alexandria database"}, "ground_state": {"method": "r²SCAN", "program": "our DFT code", "energy_above_hull_meV_per_atom": 18, "magnetic_order": "none"}, "notes_on_the_results": {"notes": ["By Löwdin's projections in our DFT code, Au1's d orbitals hold 9.56 electrons, and dxy + dx²−y² − (dxz + dyz)/2 − dz² is +0.02, with z along the axis of Vzz; Au2's d orbitals hold 9.51 electrons, and dxy + dx²−y² − (dxz + dyz)/2 − dz² is 0.00, with z along the axis of Vzz. These counts move charge from anions to cations, so they compare only between sites with like neighbours, and to about 0.03 electron. A positive imbalance makes Vzz more positive, but uneven p orbitals, which aren't counted, often outweigh it.", "The gradient at Pd is what is left of large parts that cancel. In our repeats of gradients over 0.3 × 10²¹ V/m² that passed our other checks, our DFT code's and VASP's sizes differed by over a quarter at 3 of 36 sites of Pd.", "The gradient at Au1 and Au2 is less sure than the known error says. Those of linear gold(I) were 11 to 38% too small, and those of square-planar gold(III) up to 1.9 mm/s off, most of all where the measured one is near zero.", "At La, Pd, Ge1, Ge2 and Ge3, a coarser mesh of k-points may change the gradient by up to a quarter, or by 0.04 × 10²¹ V/m² where it is small."]}, "run_times": {"this_property": ["Our DFT code, r²SCAN single point with electric field gradients (10 atoms, 1,960 k-points): 3.6 min on 4 vCPUs (Intel Xeon).", "Our DFT code, r²SCAN single point with electric field gradients on a coarser k-mesh as a check (10 atoms, 968 k-points): 98 s on 4 vCPUs (Intel Xeon).", "Our DFT code, r²SCAN single point (10 atoms, 432 k-points): 33 s on 4 vCPUs (AMD EPYC).", "Together these used 23 vCPU-minutes."]}}